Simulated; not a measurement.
{"formula": "CaAu2Ga2", "space_group": "I4/mmm", "property": "relaxed structure and formation energy", "method": {"name": "r²SCAN", "program": "our DFT code", "known_error": "On alloys and other crystals with few anions or none in our tests, it missed measured formation enthalpies by 0.05 eV per atom and volumes by 1.5% on average. Its competing phases and elements may have used any of our builds. Put on one zero, their energies agreed within 0.13 meV per atom in nine of ten, but about one magnetic run in fifty ended in another state."}, "notes": ["A learned potential took the relaxation's first steps, and DFT finished it. No distortion of lower symmetry was looked for, except any that an order of spins or orbitals brings, so the crystal may be unstable against one.", "The values with spin–orbit coupling rest on a further run, with no atom moved. All the others leave it out. In our tests on six compounds, our DFT code and VASP differed by 0.01 eV per atom on average in the coupling's effect on the formation energy.", "The hull is built from a list of measured and predicted phases of these elements, in the same method. Most of those were relaxed by a learned potential and then loosely by DFT, which in a few left the potential's cell as it was.", "In our tests the cohesive energies of 22 transition metals missed by 0.4 eV per atom on average, and a compound carries its elements' errors in proportion.", "The states at the Fermi level are averaged over about 0.1 eV.", "The formation energy is relative to fcc Ca, fcc Au and α-Ga."], "structure": {"cell": {"a": 4.209, "c": 11.562}, "sites": [["Ca", "2a", 0, 0, 0], ["Au", "4e", 0, 0, 0.3818], ["Ga", "4d", 0, 0.5, 0.25]], "relaxed_in": "r²SCAN", "before_relaxation": {"source": "a calculated one from the Open Quantum Materials Database", "space_group": "I4/mmm", "cell": {"a": 4.237, "c": 11.775}, "sites": [["Ca", "2a", 0, 0, 0], ["Au", "4e", 0, 0, 0.3835], ["Ga", "4d", 0, 0.5, 0.25]]}}, "values": {"formation_energy_eV_per_atom": -0.577, "energy_above_hull_meV_per_atom": 28, "cohesive_energy_eV_per_atom": 3.5, "band_gap_eV": 0.0, "states_at_fermi_level_per_eV_per_atom": 0.44, "unenhanced_sommerfeld_coefficient_mJ_per_K2_per_mol_of_atoms": 1.04, "density_g_per_cm3": 9.3, "volume_Å3_per_atom": 20.48, "magnetic_order": "none", "formation_energy_with_spin_orbit_eV_per_atom": -0.598, "band_gap_with_spin_orbit_eV": 0.0, "states_at_fermi_level_with_spin_orbit_per_eV_per_atom": 0.44, "dimensions_of_bonding": 3, "is_polar": false, "nearest_neighbours_Å": {"Au–Ga": 2.6, "Ca–Au": 3.28}, "neighbours": {"Ca": "8 Au at 3.28 Å and 8 Ga at 3.58 Å", "Au": "4 Ga at 2.60 Å, 1 Au at 2.73 Å and 4 Ca at 3.28 Å", "Ga": "4 Au at 2.60 Å, 4 Ga at 2.98 Å and 4 Ca at 3.58 Å [distorted cuboctahedron]"}, "lowest_mixture_of_other_formulas": [{"formula": "Ca2Au3Ga5", "space_group": "Ibam", "share_of_atoms": 0.667, "formation_energy_eV_per_atom": -0.584, "structure_is_from": "Alexandria"}, {"formula": "CaAu3Ga", "space_group": "Pa-3", "share_of_atoms": 0.333, "formation_energy_eV_per_atom": -0.614, "structure_is_from": "the Materials Project"}], "energy_above_that_mixture_meV_per_atom": 17}, "notes_on_the_results": {"notes": ["The crystal lies 28 meV per atom above another structure of this formula, one built by analogy with a form of SrAu₂Ga₂, in space group P4/nmm. That structure has a formation energy of −0.605 eV per atom and 20.2 Å³ per atom, and is listed with 10 atoms in its primitive cell. On its own mesh of k-points, that structure's gap is zero in r²SCAN.", "No lower state came from starting with parallel spins."]}, "run_times": {"relaxation_and_ground_state": ["The learned potential PET-MAD, first guess at the structure, which DFT may not use (5 atoms): 13 s on 4 vCPUs (AMD EPYC).", "Our DFT code, r²SCAN single point, 5 runs (5 atoms): from 6 s (288 k-points, light settings) to 11 s (864 k-points) on 4 vCPUs (AMD EPYC), summing to 40 s.", "Our DFT code, r²SCAN relaxation (5 atoms, 400 k-points, 6 steps): 12 s on 4 vCPUs (AMD EPYC).", "Our DFT code, r²SCAN single point with band energies (5 atoms, 512 k-points, bands at 187 k-points): 18 s on 4 vCPUs (AMD EPYC).", "Our DFT code, r²SCAN single point with density of states (5 atoms, 243 k-points, 1,944-point k-mesh for the density of states): 11 s on 4 vCPUs (AMD EPYC).", "Our DFT code, r²SCAN+SOC single point with density of states (5 atoms, 243 k-points, 1,944-point k-mesh for the density of states): 8 s on 16 vCPUs (AMD EPYC).", "Together these used 8.4 vCPU-minutes."]}}